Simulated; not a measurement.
{"film": "amorphous In–Ga–Zn oxide (In:Ga:Zn = 2:1:2)", "defect": "two H in an oxygen vacancy", "method": "Plane-wave PAW DFT in VASP 6.6.1, with the potentials In_d, Ga_d_GW, Zn, O and H, at 450 eV, in a periodic amorphous cell of about 72 metal atoms, made self-consistent at the one k-point (¼, ¼, ¼). Each run begins with a rough one in PBEsol, which in a charged cell gives a BRMIX warning, as it starts from neutral atoms. Every run is a single point at a structure that r²SCAN relaxed in our DFT code, in a cell that a learned potential had quenched. A defect's structure is a minimum from a search about one site. It needn't be the lowest there, nor its charge the stable one. The cell has one defect for about 100 O, and a uniform background cancels any charge. Its O are matched to the perfect film's by the least movement, which also names any vacant site, and a distance from the defect is from the nearest of that site and its H. r²SCAN and LAK are meta-GGAs, and HSE06 is a screened hybrid. A quadrupole coupling, as NMR sees it, is C_Q = eQV_zz/h, where V_zz is the largest principal value in size of the electric field gradient at the nucleus, with the atoms at rest and no spin. η is that tensor's asymmetry, from 0 to 1, and near 1 the sign of C_Q means little. Q is 2.85783 for ²H, −25.58 for ¹⁷O, 772 for ¹¹⁵In, 107 for ⁷¹Ga and 122 for ⁶⁷Zn, in mb (Pyykkö, Mol. Phys. 116, 1328, 2018), the last good to 8%. The cores are frozen, so their polarisation is left out. The atoms described are any H, any hydroxyl's O, the nearest metal to any H on metal and, where electrons are trapped, the nearby metal or pair of metals whose spheres gain most s electrons in r²SCAN. Beside an H, those must also match the metals that hold the electrons in our DFT code. If that leaves no O or no metal, the most changed one is added, which is that within 4 Å whose 1s level the defect moves most, up or down. In, Ga and Zn count as bonded to O within 2.65, 2.35 and 2.5 Å, and to H within 2.45, 2.2 and 2.25, and H to O within 1.3.", "film's_making": "The film is modelled by 7 cubic, periodic and stoichiometric cells of 161 atoms, with no surface and no hydrogen of their own. A learned potential cooled each from a melt, at 10 K/ps from 1,900 to 700 K, at no pressure. 1 more of this film's cells was dropped for beginning to crystallise. r²SCAN relaxed the cells to zero pressure, though a cube keeps a shear stress of about 1 GPa, and aged them: it put a vacancy (neutral, and +2) or a proton at each O, or a hydride beside each metal atom, relaxed, undid that and relaxed again, and kept any form that was over 0.04 eV lower with no O–O or metal–metal bond. A wider search can still find lower ones. A sputtered or ALD film isn't made so, and its structure may differ.", "known_errors": "Against PySCF's r²SCAN with all electrons in 11 small molecules, the gradients at In, Ga and Zn were on average 10 to 12% too small with the usual potentials, and 2 to 4% with semicore ones, which free the next s and p shells. With either they were about 4% too small at O, and 3% too large at H. In four cells of amorphous InGaZnO₄, semicore potentials raised In's by 10%, Ga's by 9% and Zn's by 4%. No value here is corrected for that. In five defects' cells with the usual potentials, a cutoff of 600 eV or four k-points moved an element's in r²SCAN by under 1% on average. No larger cell was tried, and no second code has repeated a film.", "lab_check": "Against seven measured couplings of Zn, Ga and O in crystalline oxides and hydroxides, r²SCAN's median miss was 20%, which misses our bar of 15%, LAK's 20% and HSE06's 18%. r²SCAN's were 20 to 26% too small at three Ga, 43% at the one Zn, and up to 17% too large at three O. With semicore potentials, which we tried afterwards, its median miss was 18%. We found none at In or H, or in a film.", "series": "Quadrupole couplings: pairs of H in oxygen vacancies in amorphous In–Ga–Zn oxide (In:Ga:Zn = 2:1:2)", "cell": {"name": "cell 5, site 157", "atoms_with_no_defect": "In28 Ga14 Zn28 O91", "side_Å": 12.76, "film's_density_g/cm³": 6.03}, "charge": "+2", "hydrogen_is": "one H on metal and a hydroxyl", "metals_about_the_vacant_site_in_the_perfect_film": "InGaZn", "atoms_within_4_Å_of_the_defect_or_described_below,_by_their_numbers_in_this_cell,_xyz_in_Å": "the vacant site: -0.05 0.15 0.23; H 160: 0.00 0.00 0.00; H 161: -3.08 0.26 0.33; O 76: -3.61 -0.35 0.90; Ga 32: -0.73 0.59 -1.29; O 137: -2.23 1.45 -0.65; In 12: 1.19 -1.79 0.33; Ga 39: -3.07 0.10 2.68; Zn 47: 2.04 1.15 0.82; In 11: -5.64 -0.03 0.26; O 153: -2.94 1.92 2.43; Zn 42: -2.09 2.75 0.84; O 103: 1.02 -1.88 -1.73; O 78: 1.18 1.01 2.55; Ga 40: -3.41 1.99 -2.01; O 151: -1.66 -0.77 -2.30; O 143: -5.00 2.04 -1.06; O 106: 1.95 2.14 -0.81; O 107: 2.89 -0.63 0.51; O 97: -0.06 1.32 -2.81; Zn 45: -3.68 -0.99 -2.45; O 98: -1.81 -1.29 2.76; O 138: 0.47 -2.33 2.14; O 104: -5.28 -1.24 -1.42; Ga 35: -0.76 -2.36 -2.04; O 102: -0.22 3.22 1.18; In 9: 0.30 -0.63 3.40; O 74: -1.42 -3.04 -0.47; In 13: -2.31 -2.97 1.54; O 149: -6.08 1.43 1.97; O 118: -3.58 0.77 -3.38; O 90: -4.39 -3.24 1.62", "nuclei": [{"nucleus": "²H of atom 160", "is": "an H on metal", "neighbours_(and_how_many_O_each_metal_has)": "Ga at 1.60 Å (3 O), In at 2.17 Å (4 O); nearest O at 2.74 and 2.76 Å", "C_Q_MHz": {"r²SCAN": 0.075, "LAK": 0.078, "HSE06": 0.076}, "η": {"r²SCAN": 0.12, "LAK": 0.12, "HSE06": 0.11}}, {"nucleus": "²H of atom 161", "is": "a hydroxyl's H", "neighbours_(and_how_many_O_each_metal_has)": "nearest O at 0.989 and 1.76 Å; its O has Ga at 1.92 Å (4 O), In at 2.15 Å (6 O)", "C_Q_MHz": {"r²SCAN": 0.22, "LAK": 0.219, "HSE06": 0.22}, "η": {"r²SCAN": 0.09, "LAK": 0.09, "HSE06": 0.09}}, {"nucleus": "¹⁷O of atom 76", "is": "a hydroxyl's O", "neighbours_(and_how_many_O_each_metal_has)": "Ga at 1.92 Å (4 O), In at 2.15 Å (6 O); H at 0.989 Å", "from_the_defect_Å": 0.99, "in_the_perfect_film": "Ga at 1.84 Å (4 O), In at 2.08 Å (5 O), In at 2.25 Å (5 O)", "moved_from_there_Å": 0.4, "in_the_perfect_film_in_r²SCAN": {"C_Q_MHz": 4.59, "η": 0.2}, "C_Q_MHz": {"r²SCAN": -4.98, "LAK": -5.23, "HSE06": 5.11}, "η": {"r²SCAN": 1.0, "LAK": 0.86, "HSE06": 0.95}}, {"nucleus": "⁷¹Ga of atom 32", "is": "the nearest metal to an H on metal", "neighbours": "O at 1.81, 1.84 and 1.93 Å; H at 1.60 Å; nearest metal Ga at 3.05 Å", "from_the_defect_Å": 1.6, "in_the_perfect_film": "O at 1.80, 1.83, 1.83 and 1.90 Å; nearest metal Zn at 2.95 Å", "moved_from_there_Å": 0.13, "in_the_perfect_film_in_r²SCAN": {"C_Q_MHz": -18.4, "η": 0.85}, "C_Q_MHz": {"r²SCAN": 23.2, "LAK": 23.2, "HSE06": 24.0}, "η": {"r²SCAN": 0.79, "LAK": 0.78, "HSE06": 0.8}}], "other_atoms_within_4_Å": {"columns": "the atom (and its neighbours), its distance from the defect in Å, C_Q in MHz in the perfect film in r²SCAN, the same here in r²SCAN, LAK and HSE06, and η here in r²SCAN", "rows": ["O 137 (Ga2Zn) 1.76 3.26 3.40 3.18 3.55 0.48", "In 12 (4 O and 1 H, was 5 O) 2.17 191 -263 -262 -280 0.64", "Ga 39 (4 O) 2.35 27.0 29.2 29.1 30.1 0.45", "Zn 47 (4 O) 2.39 -18.3 23.5 23.9 23.8 0.95", "In 11 (6 O, was 5 O) 2.57 243 159 156 167 0.52", "O 153 (InGaZn) 2.68 5.23 5.65 5.32 5.85 0.26", "Zn 42 (4 O) 2.72 -20.2 10.4 10.5 10.7 0.53", "O 103 (In2GaZn) 2.76 3.57 4.43 4.18 4.57 0.36", "O 78 (In2Zn) 2.76 5.27 5.25 4.86 5.53 0.62", "Ga 40 (4 O) 2.93 13.5 12.2 12.2 12.7 0.90", "O 151 (InGa2Zn) 2.93 1.27 1.41 1.26 1.51 0.52", "O 143 (InGaZn2, was GaZn2) 2.96 -2.14 -2.25 -2.10 -2.40 0.76", "O 106 (InGaZn) 3.00 4.42 3.98 3.63 4.27 0.30", "O 107 (In2Zn2, was In2Zn) 3.00 2.28 -2.01 -1.84 -2.15 0.90", "O 97 (In2Ga) 3.10 4.85 5.16 4.78 5.43 0.29", "Zn 45 (4 O) 3.11 20.5 21.2 21.5 21.7 0.49", "O 98 (In3Ga) 3.15 2.96 3.54 3.32 3.71 0.90", "O 138 (In3) 3.17 4.54 3.35 3.15 3.54 0.73", "O 104 (InGaZn) 3.19 5.55 5.42 4.95 5.68 0.53", "Ga 35 (4 O) 3.21 -14.7 -14.0 -14.1 -14.6 0.34", "O 102 (GaZn2, was GaZn3) 3.22 3.04 -4.30 -4.12 -4.45 0.83", "In 9 (5 O) 3.29 -226 101 100 107 0.87", "O 74 (In2Ga) 3.39 4.68 4.67 4.27 4.96 0.79", "In 13 (4 O, was 5 O) 3.54 -142 276 269 291 0.37", "O 149 (In2Zn2) 3.61 -1.51 -1.79 -1.63 -1.89 0.68", "O 118 (InGaZn2, was GaZn2) 3.77 2.19 1.53 1.41 1.63 0.58", "O 90 (In2Ga) 3.95 5.93 5.58 5.29 5.75 0.69"]}, "run_times": ["r²SCAN ground state, with core levels and field gradients, in VASP, 2 runs (161 to 162 atoms): 564 to 671 s each on 16 vCPUs (AMD EPYC).", "LAK ground state, with core levels and field gradients, in VASP (162 atoms): 851 s on 16 vCPUs (AMD EPYC).", "HSE06 ground state, with core levels and field gradients, in VASP (162 atoms): 3,153 s on 16 vCPUs (AMD EPYC)."]}